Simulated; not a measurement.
{"formula": "BaSrInSbO6", "space_group": "F-43m", "property": "relaxed structure and formation energy", "method": {"name": "r²SCAN", "program": "dft", "known_error": "On oxides and halides in our tests, it missed measured formation enthalpies by 0.07 eV per atom and volumes by 1% on average. Its competing phases and elements may have used any of our builds. Put on one zero, their energies agreed within 0.13 meV per atom in nine of ten, but about one magnetic run in fifty ended in another state."}, "notes": ["A learned potential took the relaxation's first steps, and DFT finished it. No distortion of lower symmetry was looked for, except any that an order of spins or orbitals brings, so the crystal may be unstable against one.", "The values with spin–orbit coupling rest on a further run, with no atom moved. All the others leave it out.", "The hull is built from a list of measured and predicted phases of these elements, in the same method. Most of those were relaxed by a learned potential and then loosely by DFT, which in a few left the potential's cell as it was.", "Our list of phases has no other structure of this formula, so none was compared.", "The relaxed crystal is itself among the listed phases, one from the Materials Project.", "The gap of an oxide of Zn, Cd, In or tetravalent Sn in r²SCAN is often half the real one."], "values": {"formation_energy_eV_per_atom": -2.392, "energy_above_hull_meV_per_atom": 24, "cohesive_energy_eV_per_atom": 4.97, "band_gap_eV": 1.93, "gap_is_direct": true, "least_direct_gap_eV": 1.93, "density_g_per_cm3": 6.67, "volume_Å3_per_atom": 13.89, "magnetic_order": "none", "formation_energy_with_spin_orbit_eV_per_atom": -2.387, "band_gap_with_spin_orbit_eV": 1.93, "least_direct_gap_with_spin_orbit_eV": 1.93, "dimensions_of_bonding": 3, "is_polar": false, "nearest_neighbours_Å": {"Sb–O": 1.98, "In–O": 2.13, "Ba–O": 2.91, "Sr–O": 2.91}, "neighbours": {"Ba": "12 O at 2.91 Å [BaO₁₂ cuboctahedron]", "Sr": "12 O at 2.91 Å [SrO₁₂ cuboctahedron]", "In": "6 O at 2.13 Å [InO₆ octahedron]", "Sb": "6 O at 1.98 Å [SbO₆ octahedron]", "O": "1 Sb at 1.98 Å, 1 In at 2.13 Å (Sb–O–In 180°), 2 Sr at 2.91 Å and 2 Ba at 2.91 Å"}, "shortest_distances_of_other_pairs_Å": {"Ba–In": 3.56, "Ba–Sb": 3.56, "Sr–In": 3.56, "Sr–Sb": 3.56}, "lowest_mixture_of_other_formulas": [{"formula": "Ba2InSbO6", "space_group": "Fm-3m", "share_of_atoms": 0.5, "formation_energy_eV_per_atom": -2.409, "structure_is_from": "the Materials Project"}, {"formula": "Sr2InSbO6", "space_group": "P2_1/c", "share_of_atoms": 0.5, "formation_energy_eV_per_atom": -2.423, "structure_is_from": "the Materials Project"}], "energy_above_that_mixture_meV_per_atom": 24}, "structure": {"cell": {"a": 8.221}, "sites": [["Ba", "4a", 0, 0, 0], ["Sr", "4b", 0.5, 0.5, 0.5], ["In", "4c", 0.25, 0.25, 0.25], ["Sb", "4d", 0.75, 0.75, 0.75], ["O", "24g", 0.5095, 0.25, 0.25]], "relaxed_in": "r²SCAN", "before_relaxation": {"source": "a calculated one from the Materials Project", "space_group": "F-43m", "cell": {"a": 8.323}, "sites": [["Ba", "4a", 0, 0, 0], ["Sr", "4b", 0.5, 0.5, 0.5], ["In", "4c", 0.25, 0.25, 0.25], ["Sb", "4d", 0.75, 0.75, 0.75], ["O", "24g", 0.5094, 0.25, 0.25]]}}, "notes_on_the_results": {"notes": ["Through its 12 O, Ba shares faces with 6 Sr, 4 In and 4 Sb, and corners with 12 Ba. Through its 12 O, Sr shares faces with 6 Ba, 4 In and 4 Sb, and corners with 12 Sr. Through its 6 O, In shares faces with 4 Ba and 4 Sr, and corners with 6 Sb. Through its 6 O, Sb shares faces with 4 Ba and 4 Sr, and corners with 6 In.", "The formation energy is relative to bcc Ba, fcc Sr (ferromagnetic in r²SCAN, unlike the real metal; the moments lower that metal by about 8 meV per Sr atom), tetragonal In, rhombohedral Sb and O₂ molecules.", "No moments survive from a start with parallel spins.", "The band gap is direct, at Γ."]}, "run_times": {"relaxation_and_ground_state": ["The learned potential PET-MAD, first guess at the structure, which DFT may not use (10 atoms): 16 s on 4 vCPUs (AMD EPYC).", "r²SCAN single point, 3 runs (10 atoms): from 4 s (4×4×4 k-mesh) to 7 s (4×4×4 k-mesh, spin-polarised) on 4 vCPUs (AMD EPYC), summing to 17 s.", "r²SCAN relaxation (10 atoms, 4×4×4 k-mesh, 5 steps): 6 s on 4 vCPUs (Intel Xeon 6975P-C).", "r²SCAN single point with band energies, 2 runs (10 atoms, 4×4×4 k-mesh): 6 s (bands at 2 k-points) and 8 s (bands at 32 k-points) on 4 vCPUs (Intel Xeon 6975P-C).", "r²SCAN+SOC single point with band energies (10 atoms, 4×4×4 k-mesh, bands at 6 k-points): 10 s on 4 vCPUs (AMD EPYC).", "Together these used 4.2 vCPU-minutes."]}}